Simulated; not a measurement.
{"formula": "CaLaCuSeS2", "space_group": "Cmcm", "property": "spin–orbit splittings at the band edges", "method": {"name": "r²SCAN with spin–orbit coupling", "program": "dft", "known_error": "In our tests on 11 semiconductors with no atom heavier than tellurium, r²SCAN's split-off energies were typically 5% under the measured ones (in Carrier and Wei, arXiv:cond-mat/0403409), while its gaps are usually too narrow, and its spin splittings have had only one test against measurement (Sakano et al., arXiv:1205.3005)."}, "notes": ["The bands, and so the gap, were made self-consistent with spin–orbit coupling, with no atom moved.", "The crystal has an inversion, which with time reversal keeps every level twofold, so no band's spins are split.", "Coordinates of k are in the reciprocal axes of the conventional cell.", "The remaining notes are on the crystal's structure and ground state.", "r²SCAN puts Cu's and Ag's filled d levels too high, so such a compound's gap is typically 0.6 to 1.1 eV too narrow, and can close."], "caution": "Some of these results are doubtful; see the notes after them.", "structure": {"cell": {"a": 3.995, "b": 12.838, "c": 11.2}, "sites": [["Ca", "4c", 0, 0.2326, 0.25], ["La", "4a", 0, 0, 0], ["Cu", "4c", 0, 0.5244, 0.25], ["Se", "4c", 0, 0.9072, 0.25], ["S", "8f", 0, 0.3611, 0.5911]], "relaxed_in": "r²SCAN", "starting_structure": "a calculated one from the Open Quantum Materials Database"}, "values": {"r²SCAN_gap_without_the_coupling_eV": 1.58, "r²SCAN_gap_with_the_coupling_eV": 1.56, "valence_top_at": "Γ", "conduction_bottom_at": "zone-boundary point k = (0, 1, 0)", "valence_spin_splitting_meV": 0, "valence_spin_splitting_coefficient_α_eV_Å": 0, "conduction_spin_splitting_meV": 0, "conduction_spin_splitting_coefficient_α_eV_Å": 0}, "ground_state": {"method": "r²SCAN", "program": "dft", "energy_above_hull_meV_per_atom": 69, "magnetic_order": "none"}, "notes_on_the_results": {"notes": ["Without the coupling, the valence edge at Γ has three levels within 64 meV. With it, the second pair of levels there lies 28 meV lower than the first, and the third 90 meV lower. The closest fit to one threefold level has a split-off energy of 57 meV. That doesn't count as a value, since without the coupling another level lies only 253 meV beyond them, and may be among those pairs.", "Without the coupling, the conduction edge isn't a threefold level that lies clear of the other bands, so it gets no split-off energy."]}, "run_times": {"this_property": ["r²SCAN+SOC single point with band energies (12 atoms, 40 k-points, with a search for the band edges over many further k-points): 20 s on 16 vCPUs (AMD EPYC)."]}}